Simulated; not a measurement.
{"formula": "Tl2PrScTe4", "space_group": "P2/m", "property": "effective masses", "method": {"name": "r²SCAN+rVV10 without spin–orbit coupling or phonons, as the bare bands' conductivity masses, averaged over each edge's carriers at 300 K", "program": "Our DFT code and BoltzTraP2 26.3.1", "known_error": "We have no test with 4f electrons in the core, and in our tests on two lead chalcogenides, of whose gaps spin–orbit coupling takes much, masses without it were about four times the measured ones or more."}, "notes": ["A carrier's mass is the harmonic mean over directions.", "The distance to the next band is the least at one k-point, among the states within 0.1 eV of the edge.", "Spin–orbit coupling on its heavy atoms can change the masses markedly.", "Real 4f levels, which are left out, can lie within the gap, and then take the place of a band edge.", "Values are capped at 50 mₑ. A heavier mass is only rough, and the interpolation's noise can make it far too light.", "Coordinates of k are in the reciprocal axes of the conventional cell.", "The remaining notes are on the crystal's structure and ground state.", "Pr is calculated as trivalent, with its 4f electrons held in the core, so their moment and levels are left out. Its PAW file is pslibrary's, regenerated with an added f projector that was set by agreement with VASP.", "Without spin–orbit coupling, a narrow gap in r²SCAN+rVV10 of a compound of Sb, Te, Hg or Tl can be too wide as well as too narrow."], "caution": "Some of these results are doubtful; see the notes after them.", "values": {"electron_mass_mₑ": 0.71, "electron_masses_by_direction_mₑ": {"along a": 0.39, "along b": 0.62, "normal to the ab plane": "over 50"}, "electron_density_of_states_mass_mₑ": 1.5, "effective_density_of_conduction_states_at_300_K_per_cm3": 4.6e+19, "conduction_bottom_at": "zone-boundary point k = (0.5, 0.5, 0)", "distance_to_the_next_conduction_band_eV": 0.19, "hole_mass_mₑ": 0.2, "hole_masses_by_direction_mₑ": {"at 2° from the normal to the ab plane": 0.15, "across that direction": 0.25}, "hole_density_of_states_mass_mₑ": 0.2, "effective_density_of_valence_states_at_300_K_per_cm3": 2.3e+18, "valence_top_at": "zone-boundary point k = (0, 0, 0.5)", "distance_to_the_next_valence_band_eV": 0.93}, "structure": {"cell": {"a": 7.642, "b": 4.392, "c": 8.439, "beta": 107.35}, "sites": [["Tl", "1a", 0, 0, 0], ["Tl", "1e", 0.5, 0.5, 0], ["Pr", "1f", 0, 0.5, 0.5], ["Sc", "1g", 0.5, 0, 0.5], ["Te", "2m", 0.2585, 0, 0.7196], ["Te", "2n", 0.2816, 0.5, 0.2906]], "relaxed_in": "r²SCAN+rVV10", "starting_structure": "a calculated one from the Alexandria database"}, "ground_state": {"method": "r²SCAN+rVV10", "program": "our DFT code", "energy_above_hull_meV_per_atom": 22, "magnetic_order_without_4f_moments": "none"}, "notes_on_the_results": {"notes": ["Electrons, whose edge lies at the zone-boundary point k = (0.5, 0.5, 0): 0.39 mₑ along a, 0.62 along b and 65 normal to the ab plane, with a harmonic mean of 0.71. Their density-of-states mass, with all bands and valleys, is 1.50 mₑ. At the edge's own wavevector, the next band lies 0.25 eV higher. Among the states within 0.1 eV of the edge, that vertical distance falls to about 0.19 eV.", "Spin–orbit coupling, which is left out, may take much of so narrow a gap or invert it, which would make these masses false.", "The remaining notes are on the crystal's structure and ground state.", "A further run in VASP shows that spin–orbit coupling may open, close or invert a gap in the ground state."]}, "run_times": {"this_property": ["Our DFT code, r²SCAN+rVV10 single point with band energies, 6 runs (8 atoms, 96 k-points): from 5 s (bands at 63 k-points) to 11 s (bands at 320 k-points) on 16 vCPUs (AMD EPYC), summing to 43 s.", "BoltzTraP2, band interpolation and Boltzmann transport (8 atoms, 3 bands, 644 irreducible k-points): 27 s on 4 vCPUs (AMD EPYC).", "Together these used 13 vCPU-minutes."]}}